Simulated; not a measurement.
{"formula": "Cs3PdBr5", "space_group": "P4/mbm", "property": "effective masses", "method": {"name": "r²SCAN+rVV10 without spin–orbit coupling or phonons, as the bare bands' conductivity masses, averaged over each edge's carriers at 300 K", "program": "The DFT code and BoltzTraP2 26.3.1"}, "notes": ["A carrier's mass is the harmonic mean over directions.", "The distance to the next band is the least at one k-point, among the states within 0.1 eV of the edge.", "Spin–orbit coupling splits a degenerate valence top, and can make the holes' density-of-states mass lighter.", "Coordinates of k are in the reciprocal axes of the conventional cell.", "The remaining notes are on the crystal's structure and ground state.", "In our tests on compounds of Rh, Ir, Pd, Pt or Au with oxygen or a halogen, the gap in r²SCAN+rVV10 was typically 30 to 50% narrower than HSE06's, which may itself be too wide."], "caution": "Some of these results are doubtful; see the notes after them.", "values": {"electron_mass_mₑ": 9.6, "electron_masses_by_direction_mₑ": {"in the ab plane": 46, "along c": 3.7}, "electron_density_of_states_mass_mₑ": 13, "effective_density_of_conduction_states_at_300_K_per_cm3": 1.2e+21, "conduction_bottom_at": "near k = (0.37, 0.3, 0.5)", "distance_to_the_next_conduction_band_eV": 0.0, "hole_mass_mₑ": 4.6, "hole_masses_by_direction_mₑ": {"in the ab plane": 5.2, "along c": 3.8}, "hole_density_of_states_mass_mₑ": 11, "effective_density_of_valence_states_at_300_K_per_cm3": 8.7e+20, "valence_top_at": "M", "distance_to_the_next_valence_band_eV": 0.0}, "structure": {"cell": {"a": 9.251, "c": 8.104}, "sites": [["Cs", "2a", 0, 0, 0], ["Cs", "4h", 0.1625, 0.6625, 0.5], ["Pd", "2d", 0, 0.5, 0], ["Br", "2b", 0, 0, 0.5], ["Br", "8k", 0.3645, 0.8645, 0.2084]], "relaxed_in": "r²SCAN+rVV10", "starting_structure": "a calculated one from the Alexandria database"}, "ground_state": {"method": "r²SCAN+rVV10", "program": "dft", "energy_above_hull_meV_per_atom": 26, "magnetic_order": "none"}, "notes_on_the_results": {"notes": ["Two bands meet at the valence top, to within 5 meV.", "With spin–orbit coupling the valence top is at Z, so the holes' masses may differ from these."], "on_the_method": {"known_error": "We have no test on bands as narrow as its electrons' and holes', whose masses depend strongly on the functional, and whose real carriers often hop as small polarons."}}, "run_times": {"this_property": ["r²SCAN+rVV10 single point with band energies, 5 runs (18 atoms, 3×3×3 k-mesh): from 12 s (bands at 18 k-points) to 40 s (bands at 320 k-points) on 16 vCPUs, summing to 2.5 min.", "r²SCAN+rVV10 single point with band energies (18 atoms, 3×3×3 k-mesh, bands at 1 k-point): 12 s on 4 vCPUs (Intel Xeon).", "BoltzTraP2, band interpolation and Boltzmann transport (18 atoms, 14 bands, 297 irreducible k-points): 4 s on 4 vCPUs (AMD EPYC).", "Together these used 41 vCPU-minutes."]}}